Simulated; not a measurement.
{"step": "SiH4* → SiH3* + H*", "covered_by": "Br*, 7 in the cell, or 6.2 a nm²", "face": "Mo(110)", "about": "Part of a network of reactions for the thermal atomic layer deposition of Mo on itself. The slab was cut from the crystal at rev-vdW-DF2's lattice (a = 3.149 Å), and is 6.7 Å thick, with its lowest 50% of atoms held. In rev-vdW-DF2's tests of this slab with Cl, CO and an adatom, a finer k-mesh than the energies' moved an energy of adsorption by up to 0.03 eV (1.5%), a wider cell (where the site was the same) by 0.02 eV (0.8%), and more held layers by 0.02 eV (0.9%), where the percentages are of those energies' mean size. ", "method": "Plane-wave PAW DFT in our DFT code. rev-vdW-DF2 made the structures and vibrations, from starts that learned potentials proposed, and r²SCAN+rVV10, optB88-vdW and RPBE are single points on those structures. optB88-vdW is close kin to rev-vdW-DF2, so their agreement shows little. RPBE has no dispersion, so it binds large fragments too weakly, to the slab and to each other. A star marks what is adsorbed. Energies are electronic, with no zero-point energy unless they say so. PET-MAD ran with D3 dispersion. The slab is Mo64, with its lowest 32 atoms held, in a cell of 1.12 nm² by 22.5 Å, with a dipole correction. Its k-mesh is 2×2 shifted for structures and 3×3 for energies, which are extrapolated from a Gaussian smearing of 0.2 eV. Each energy had a search for lower electronic states. rev-vdW-DF2's also tested for a magnet, and the other methods have spin only where it found one. In a bond or a structure the slab's atoms are marked (s) and the layer's (l), and z is from the slab's highest atom under the layer alone. Atoms count as bonded within 1.22 times the sum of their covalent radii plus 0.1 Å, and hollows of different stacking aren't told apart. Wavenumbers are with the slab held still, so by the reduced mass the stretch of a bond to one of its atoms is too low, by up to about half where that atom is much the lighter. The layer is held still too, so the stretch of a heavy atom's bond to one of its light atoms can be several times too low. The layer's copies are spectators, and whatever the equation names is added to them. Every structure has that same count, which stay whole on the slab but are arranged anew, and its energy is taken against the layer alone, as its own search arranged it, which needn't be the lowest way. What is added can squeeze the spectators into the rest of a small cell, which can cost more than on a wide face at this coverage. Only a metal atom that is added, bare or in a complex, may bond to spectators, and not if one of its ligands is their like. Any other bond to one counts as another species, and so as another step. Whether such a layer would form, or last at a process's temperature, isn't tested here. Each reactant and product is at its lowest found, in a cell of its own with the whole layer. But SiH4* was sought by landing the free molecule, so a lower form may lie behind a barrier. A path may pass through such a form, and the values still count from the given one.", "the_layer_alone_in_rev-vdW-DF2": {"copies_by_their_bonds": {"Br to 3 Mo": 6, "Br to 4 Mo": 1}}, "search": "The learned potential PET-MAD began 18 scans and 40 guesses with the bonds half made, tried tops in 32 further arrangements of the spectators, and refined the lowest. DFT tried 3 of its lowest paths, and a lower one may exist. Moves between sites, of the spectators too, are taken to be faster than the step.", "known_errors": ["Against 15 barriers of small molecules on Ru, Rh, Ir and NiAl, derived from measurements (three are those of functionals that match molecular beams, one of them RPBE), the mean absolute error was 0.41 eV (46% of the mean size) in rev-vdW-DF2, 0.50 (55%) in r²SCAN+rVV10, 0.35 (39%) in optB88-vdW and 0.16 (18%) in RPBE. On average rev-vdW-DF2 put the 7 from the gas 0.56 eV (77%) too low, the 5 splittings on the surface 0.29 eV (31%) too low and the 3 recombinations 0.28 eV (22%) too high. In rev-vdW-DF2, 29 differences between them of over 0.2 eV (0.87 on average) were 58% off, and 86% had the right sign. So rev-vdW-DF2 missed our pass mark (0.2 eV and 25%, with differences under 50% off and 85% right in sign). RPBE met it. Trends between faces are barely tested. No measured case had a halogen, a precursor or a large ligand, or was on Mo or a silicide.", "That check is of clean faces. Among spectators only two values were checked, water's binding among O on Ru and CO's barrier to burning among O on Rh (with 0.44 of a layer, against the measured 0.5), and the mean absolute error was 0.18 eV (20% of the mean size) in rev-vdW-DF2, 0.33 (37%) in r²SCAN+rVV10, 0.18 (21%) in optB88-vdW and 0.27 (30%) in RPBE. These are too few for a pass.", "A lower arrangement may exist. A fragment that is no step's reactant has seldom had such a start.", "Of 161 random states and tops on covered faces, a search twice as long from another seed found one lower by over 0.1 eV for 29 (18%), by 1.12 eV at most, and only a higher one for 25. It found one for 1 of the 2 that had none.", "In 14 random cases with no spin in the narrower cells, VASP's r²SCAN+rVV10 gave the saddles' heights over their two ends within 0.008 eV of this program's on average (1.0% of their mean size), and 0.04 eV at worst."], "outcome": "The top is a saddle that was converged on DFT's forces, with a negative curvature along its mode. DFT relaxations from its two sides gave the structures before and after it. Those could stop at 0.05 eV/Å, so either may be a shelf and no true minimum.", "top_above_the_reactants_eV": {"covered": {"rev-vdW-DF2": 0.07, "r²SCAN+rVV10": 0.08, "optB88-vdW": 0.08, "RPBE": 0.08, "range": "0.01 eV, of values near zero (0.01 eV without RPBE)"}, "clean": {"rev-vdW-DF2": 0.0, "r²SCAN+rVV10": 0.0, "optB88-vdW": 0.0, "RPBE": 0.0}}, "top_above_the_free_molecule_eV": {"covered": {"rev-vdW-DF2": -1.21, "r²SCAN+rVV10": -1.45, "optB88-vdW": -0.99, "RPBE": -0.28, "range": "1.17 eV, 119% of their mean size (0.46 eV without RPBE)", "signs": "agree"}, "clean": {"rev-vdW-DF2": -2.45, "r²SCAN+rVV10": -2.78, "optB88-vdW": -2.26, "RPBE": -1.83}}, "top_above_the_products_eV": {"covered": {"rev-vdW-DF2": 0.85, "r²SCAN+rVV10": 0.91, "optB88-vdW": 0.87, "RPBE": 0.88, "range": "0.06 eV, 7% of their mean size (0.06 eV without RPBE)"}, "clean": {"rev-vdW-DF2": 0.37, "r²SCAN+rVV10": 0.4, "optB88-vdW": 0.36, "RPBE": 0.36}}, "reaction_energy_eV": {"covered": {"rev-vdW-DF2": -0.78, "r²SCAN+rVV10": -0.83, "optB88-vdW": -0.8, "RPBE": -0.8, "range": "0.05 eV, 6% of their mean size (0.05 eV without RPBE)", "signs": "agree"}, "clean": {"rev-vdW-DF2": -0.37, "r²SCAN+rVV10": -0.39, "optB88-vdW": -0.36, "RPBE": -0.36}}, "rise_of_the_top_from_the_clean_face_eV": {"rev-vdW-DF2": 1.24, "r²SCAN+rVV10": 1.33, "optB88-vdW": 1.27, "RPBE": 1.55, "range": "0.31 eV, 23% of their mean size (0.09 eV without RPBE)", "signs": "agree"}, "entrance": "PET-MAD pressed the molecule through the layer onto the slab and lifted it off in several ways, and DFT relaxed only the highest point of the lowest one or two, with the height of its centre held and springs that keep its bonds from stretching far, which can raise it. A point whose layer then moved by over 0.8 Å is passed over, so the easiest way in may be lower. It lay 3.5 Å from the slab, and at -0.18 eV against the free molecule in rev-vdW-DF2. So no clear barrier over the gas was seen, but the potential may hide one further in.", "rates": {"about": "By transition-state theory, at kT/h over the highest in free energy of the top and the two sides, with no tunnelling, diffusion or count of equivalent paths. Where two fragments meet, a constant is per site, and is to be multiplied by both coverages. The adsorbate's atoms vibrate harmonically on a rigid slab, with imaginary modes and those under 50 cm⁻¹ raised to that, which understates the entropy of what is loosely bound. They leave out the layer's own vibrations and the entropy of its arrangements.", "°C": [200, 300, 400], "forward": {"rev-vdW-DF2_zero_point_change_to_the_top_eV": -0.05, "rev-vdW-DF2_prefactor_over_the_top_at_300_°C_per_s": "8.5e+12", "log10_rate_constant_per_s": {"rev-vdW-DF2": [12.6, 12.7, 12.8], "r²SCAN+rVV10": [12.5, 12.6, 12.7], "optB88-vdW": [12.5, 12.6, 12.7], "RPBE": [12.5, 12.7, 12.7], "range": [0.1, 0.1, 0.1], "range_without_RPBE": [0.1, 0.1, 0.1]}}, "backward": {"rev-vdW-DF2_zero_point_change_to_the_top_eV": -0.04, "rev-vdW-DF2_prefactor_over_the_top_at_300_°C_per_s": "9.8e+12", "log10_rate_constant_per_s": {"rev-vdW-DF2": [4.3, 5.9, 7.0], "r²SCAN+rVV10": [3.7, 5.4, 6.6], "optB88-vdW": [4.1, 5.7, 6.8], "RPBE": [4.0, 5.6, 6.8], "range": [0.6, 0.5, 0.4], "range_without_RPBE": [0.6, 0.5, 0.4]}}, "from_the_gas": {"about": "Of an ideal gas that is trapped at every collision, and then either leaves or takes this step, on 15 sites a nm². It assumes a free way to where the path begins, which may be a ready hole in the layer, so the real chance may be orders of magnitude lower.", "collisions_per_site_and_s_at_10_Pa": [14000.0, 13000.0, 12000.0], "log10_chance_per_collision_if_the_way_in_is_free": {"rev-vdW-DF2": [0.0, 0.0, 0.0], "r²SCAN+rVV10": [0.0, 0.0, 0.0], "optB88-vdW": [0.0, 0.0, 0.0], "RPBE": [-0.4, -0.8, -1.1], "range": [0.4, 0.8, 1.1], "range_without_RPBE": [0.0, 0.0, 0.0]}}}, "in_rev-vdW-DF2": {"apart": {"SiH4*": "Si to 4 Mo; H to 1 Mo (×3)", "H*": "H to 3 Mo", "SiH3*": "Si to 3 Mo; H to 1 Mo (×2)"}, "along_the_path": {"before": {"eV_against_the_top_on_the_structures_mesh": -0.07, "parting_Si1–H4_Å": 1.72, "bonded": "Si to 4 Mo; H to 1 Mo (×3)"}, "top": {"eV_against_the_top_on_the_structures_mesh": 0.0, "parting_Si1–H4_Å": 2.03, "bonded": "Si to 4 Mo; H to 1 Mo (×3)"}, "after": {"eV_against_the_top_on_the_structures_mesh": -0.02, "parting_Si1–H4_Å": 2.36, "bonded": "Si to 4 Mo; H to 1 Mo (×2); H to 2 Mo"}}, "at_the_top": {"bonds_to_the_slab_Å": {"Si1–Mo(s)": [2.5, 2.51, 2.61, 3.15], "H2–Mo(s)": [1.85], "H3–Mo(s)": [1.88], "H4–Mo(s)": [1.79]}, "own_bonds_Å": {"Si1–H2": 1.7, "Si1–H3": 1.67, "Si1–H5": 1.49}, "bader_charge_e": -0.62, "bader_charges_e": {"Si1": 1.4, "H2": -0.53, "H3": -0.54, "H4": -0.35, "H5": -0.61}, "work_function_eV": {"the_layer_alone": 4.38, "with_it": 4.52}, "wavenumbers_cm-1": "385i 192 223 339 476 537 541 635 692 1159 1219 1394 1469 1632 2133", "to_the_nearest_spectators_Å": ["H4–Br(l) 2.99", "H2–Br(l) 3.37", "H3–Br(l) 3.41"], "structure_Å": "Si1 0.00 0.00 1.70; H2 -0.76 -1.52 1.64; H3 -1.46 0.82 1.69; H4 0.88 1.80 1.42; H5 0.24 0.01 3.18; Mo(s) 2.18 -1.50 0.00; Mo(s) 1.28 1.07 -0.16; Mo(s) -0.54 -1.55 -0.20; Mo(s) -1.49 1.02 -0.18; Br(l) 2.21 4.42 2.00; Br(l) -1.31 -4.82 2.02; Br(l) -4.62 2.01 2.17"}}, "notes": ["The clean face's top is no saddle."], "doubts": ["Some of these results are doubtful; see the notes after them."], "notes_on_the_results": {"doubts": ["In rev-vdW-DF2 1 of 6 starts of SiH4* didn't stay as they were. The lowest of those became SiH3* + H*, 0.11 eV above the given state, which may be short-lived.", "On PET-MAD 27 of 56 starts of SiH4* broke up, so it may split where it reaches the slab, as most of those starts put it in a ready hole in the layer. Its state is only the lowest that stayed whole.", "In rev-vdW-DF2 1 of 2 starts of SiH4* on the clean face didn't stay as they were. The lowest of those became SiH3* + H*, 0.32 eV below the given state, which may be short-lived.", "On PET-MAD 29 of 32 starts of SiH4* on the clean face broke up, so it may split as it lands. Its state is only the lowest that stayed whole.", "In rev-vdW-DF2 2 of 5 starts of SiH3* didn't stay as they were. The lowest of those became SiH2* + H*, 0.10 eV below the given state, which may be short-lived."]}, "run_times": ["a search for a fragment's layers with the learned potential PET-MAD (78 atoms): 1,186 s on 16 vCPUs (AMD EPYC).", "anneals by molecular dynamics, and relaxations with a learned potential, and not DFT (71 atoms): 87 s on one shared H100.", "relaxations with a learned potential, and not DFT (71 atoms): 1 s on one shared H100.", "rev-vdW-DF2 relaxation of a slab in our DFT code, 5 runs (71 atoms): 37 to 87 s each on 16 vCPUs (AMD EPYC).", "rev-vdW-DF2 single point on a slab in our DFT code, with a search for lower electronic states, 3 runs (71 to 76 atoms): 21 to 606 s each on 16 vCPUs (AMD EPYC, Intel Xeon).", "a search for a fragment's poses with the learned potential PET-MAD (69 atoms): 153 s on 16 vCPUs (AMD EPYC).", "a search for a step's saddles with the learned potential PET-MAD, 2 runs (69 to 76 atoms): 447 to 519 s each on 16 vCPUs (AMD EPYC).", "a search for a fragment's poses among spectators with the learned potential PET-MAD (76 atoms): 500 s on 16 vCPUs (Intel Xeon).", "rev-vdW-DF2 search for a saddle and its ends in our DFT code, with the learned potential PET-MAD choosing the steps (76 atoms): 621 s on 16 vCPUs (AMD EPYC).", "r²SCAN+rVV10 single point on a slab in our DFT code, with a search for lower electronic states, 2 runs (71 to 76 atoms): 138 to 230 s each on 16 vCPUs (AMD EPYC, Intel Xeon).", "optB88-vdW single point on a slab in our DFT code, with a search for lower electronic states, 2 runs (71 to 76 atoms): 43 to 51 s each on 16 vCPUs (AMD EPYC).", "RPBE single point on a slab in our DFT code, with a search for lower electronic states, 2 runs (71 to 76 atoms): 32 to 113 s each on 16 vCPUs (AMD EPYC, Intel Xeon).", "rev-vdW-DF2 force constants of an adsorbate by finite differences in our DFT code (76 atoms): 509 s on 16 vCPUs (Intel Xeon)."]}